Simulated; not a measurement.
{"series": "addition to dangling bonds, as the cover of the other sites changes (reaction: SnCl₂(g) → SnCl₂*; crystal: Si; face: (001)-2×1; at the two atoms of one dimer (bare Ge and bare Ge))", "what_changes": "the cover of the other sites", "about": "These values are gathered from the members' own records, and the series may have further members that aren't given here. A pair of members is compared in the methods that have both. The methods disagree on it if two put it in opposite orders, each by more than any stated margin, and it's otherwise too close to tell if one is within that margin. Signs are counted likewise. A percentage is null where the mean size is within the margin. Agreement between methods doesn't show that they're right.", "quantities": [{"quantity": "the reaction energy, in eV", "methods_and_checks": ["Plane-wave PAW DFT on slabs in VASP 6.6.1, with no zero-point terms. A learned potential proposed the structures, r²SCAN+rVV10 converged them, and any other method is a single point on those. This sort of step missed our check against measurements. Against the measured activation energy of acetylene's sticking on Si(001), with zero-point terms added and the lowest of our mechanisms, r²SCAN+rVV10 was 0.50 eV too low (311% of its size). On the same structures the error was 0.48 eV (302%) in HSE06-D3(BJ), 0.41 eV (255%) in rev-vdW-DF2, 0.01 eV (6%) in RPBE. An apparent activation energy of sticking is only a rough measure of the saddle's energy from the gas. These checks, and any counts of repeated searches, are from calculations in our DFT code, another code. On our DFT code's structures for 81 cases, VASP's barriers and energies differed from that code's by a mean 0.016 eV in r²SCAN+rVV10 (1.4% of their mean size), by 0.009 eV or less in HSE06-D3(BJ) and RPBE (under 1%), and by 0.031 eV in rev-vdW-DF2 (3%). In the 38 quickest of 64 cases that were repeated whole, r²SCAN+rVV10's values differed by a median 0.013 eV (1%). But three of those searches ended with another path or site, and had values up to fourfold, or 1.5 eV, apart. RPBE has no dispersion term, so can put a state that dispersion binds, as it does a large adsorbed molecule, far too high. The methods' agreement is therefore also counted without it. A value “on a cluster” is a hybrid's on the slab, corrected to the named method on a cluster that is cut from it, and so isn't independent of that hybrid's."], "members": [{"member": "Cl", "r²SCAN+rVV10": -1.12, "HSE06-D3(BJ)": -1.18, "rev-vdW-DF2": -0.75, "RPBE": 0.07, "ωB97M-V on a cluster": -0.91}, {"member": "H", "r²SCAN+rVV10": -1.34, "HSE06-D3(BJ)": -1.42, "rev-vdW-DF2": -0.98, "RPBE": -0.37, "ωB97M-V on a cluster": -1.16}], "agreement": {"margin": 0.03, "all methods but RPBE and ωB97M-V on a cluster": {"on_each_member's_sign": {"agree": 2, "disagree": 0}, "on_each_pair's_order": {"agree": 1, "disagree": 0}}, "all methods": {"on_each_member's_sign": {"agree": 1, "disagree": 1}, "on_each_pair's_order": {"agree": 1, "disagree": 0}}, "HSE06-D3(BJ) against r²SCAN+rVV10": {"on_each_member's_sign": {"agree": 2, "disagree": 0}, "on_each_pair's_order": {"agree": 1, "disagree": 0}, "mean_difference": -0.07, "mean_absolute_difference_as_percent_of_the_mean_size": 5.7, "mean_absolute_difference_in_changes_between_members_as_percent_of_their_mean_size": 9.1}, "rev-vdW-DF2 against r²SCAN+rVV10": {"on_each_member's_sign": {"agree": 2, "disagree": 0}, "on_each_pair's_order": {"agree": 1, "disagree": 0}, "mean_difference": 0.365, "mean_absolute_difference_as_percent_of_the_mean_size": 29.7, "mean_absolute_difference_in_changes_between_members_as_percent_of_their_mean_size": 4.5}, "RPBE against r²SCAN+rVV10": {"on_each_member's_sign": {"agree": 1, "disagree": 1}, "on_each_pair's_order": {"agree": 1, "disagree": 0}, "mean_difference": 1.08, "mean_absolute_difference_as_percent_of_the_mean_size": 87.8, "mean_absolute_difference_in_changes_between_members_as_percent_of_their_mean_size": 100.0}, "ωB97M-V on a cluster against r²SCAN+rVV10": {"on_each_member's_sign": {"agree": 2, "disagree": 0}, "on_each_pair's_order": {"agree": 1, "disagree": 0}, "mean_difference": 0.195, "mean_absolute_difference_as_percent_of_the_mean_size": 15.9, "mean_absolute_difference_in_changes_between_members_as_percent_of_their_mean_size": 13.6}}}]}